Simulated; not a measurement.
{"formula": "MgAgGa", "space_group": "Pmma", "property": "electric field gradients and quadrupole couplings", "method": {"name": "r²SCAN", "program": "dft", "known_error": "In our tests on 74 crystals, 83 quadrupole couplings of various elements lay typically 10% from the measured ones, and within 25% four times in five, though small ones can be far off."}, "notes": ["The gradients are for atoms at rest. Vzz is the tensor's principal value of largest size. A coupling is the size of eQVzz/h, for the isotope's tabulated quadrupole moment Q (Stone, IAEA, INDC(NDS)-0833, 2021)."], "caution": "Some of these results are doubtful; see the notes after them.", "values": {"sites": {"Mg": {"Vzz_1e21_V_per_m2": 0.33, "asymmetry": 0.99, "isotope": "25Mg", "quadrupole_coupling_size_MHz": 1.59, "highest_NQR_line_MHz": 0.422}, "Ag": {"Vzz_1e21_V_per_m2": 5.58, "asymmetry": 0.14}, "Ga": {"Vzz_1e21_V_per_m2": 6.42, "asymmetry": 0.55, "Vzz_axis": "along b", "isotope": "69Ga", "quadrupole_coupling_size_MHz": 26.6, "highest_NQR_line_MHz": 13.9}}}, "structure": {"cell": {"a": 4.66, "b": 3.002, "c": 7.768}, "sites": [["Mg", "2e", 0.25, 0, 0.2349], ["Ag", "2f", 0.25, 0.5, 0.905], ["Ga", "2f", 0.25, 0.5, 0.5733]], "relaxed_in": "r²SCAN", "starting_structure": "a calculated one from the Alexandria database"}, "ground_state": {"method": "r²SCAN", "program": "dft", "energy_above_hull_meV_per_atom": 35, "magnetic_order": "none"}, "notes_on_the_results": {"notes": ["By Löwdin's projections, Ga's p orbital along the axis of Vzz holds 0.71 electrons, and the two across it 0.95 each on average. These counts move charge from anions to cations, so they compare only between sites with like neighbours, and to about 0.03 electron. In our tests such counts followed large changes of a gradient, but not always those of about 10%.", "At Mg and Ag, a coarser mesh of k-points may change the gradient by up to a quarter, or by 0.04 × 10²¹ V/m² where it is small.", "Where the asymmetry is near 1, Vzz's sign and axis say little.", "The remaining notes are on the crystal's structure and ground state.", "The crystal lies 35 meV per atom above another structure of this formula, one built by analogy with a form of MgAuGa, in space group P-62m."]}, "run_times": {"this_property": ["r²SCAN single point with electric field gradients (6 atoms, 3,640 k-points): 9 s on 16 vCPUs (AMD EPYC).", "r²SCAN single point with electric field gradients (6 atoms, 1,680 k-points): 19 s on 4 vCPUs (AMD EPYC).", "r²SCAN single point (6 atoms, 800 k-points): 35 s on 4 vCPUs (Intel Xeon).", "Together these used 6.0 vCPU-minutes."]}}